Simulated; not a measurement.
{"formula": "Sc5Mg2Pd2In", "space_group": "P4/mbm", "property": "plasma frequency and Fermi velocity", "method": {"name": "r²SCAN", "program": "The DFT code and BoltzTraP2 26.3.1", "known_error": "In our tests on 28 metals, its plasma frequencies missed the measured ones by 13% in the median and were mostly too high, most of all in the magnets Fe and FeSn, at 1.7 and 2.6 times the measured."}, "notes": ["BoltzTraP2 interpolated the bands from 2187 irreducible k-points. The sums over the Fermi surface are at 300 K, without spin–orbit coupling. The plasma frequency is Drude's, unscreened. All electrons are taken to have one mean free path λ, which isn't calculated. Correlations that make electrons heavier are left out."], "values": {"plasma_frequency_eV": 2.6, "rms_fermi_velocity_1e5_m_per_s": 2.85, "resistivity_times_mean_free_path_1e-16_ohm_m2": 23.4, "lowest_plasma_frequency_eV": 1.92, "highest_plasma_frequency_eV": 3.59, "resistivity_times_mean_free_path_along_best_axis_1e-16_ohm_m2": 15.1, "resistivity_times_mean_free_path_along_worst_axis_1e-16_ohm_m2": 32.4}, "structure": {"cell": {"a": 11.391, "c": 3.454}, "sites": [["Sc", "2c", 0, 0.5, 0.5], ["Sc", "8j", 0.0685, 0.2053, 0.5], ["Mg", "4g", 0.1741, 0.6741, 0], ["Pd", "4g", 0.3725, 0.8725, 0], ["In", "2a", 0, 0, 0]], "relaxed_in": "r²SCAN", "starting_structure": "a calculated one from the Alexandria database"}, "ground_state": {"method": "r²SCAN", "program": "dft", "energy_above_hull_meV_per_atom": 62, "magnetic_order": "none"}, "notes_on_the_results": {"notes": ["The plasma frequency is 1.92 eV in the ab plane and 3.59 along c, with a root mean square of 2.60. On their own k-mesh, these sums have 0.71 states per eV and atom at the Fermi level.", "The resistivity times λ is 32.4 × 10⁻¹⁶ Ω m² in the ab plane and 15.1 along c, with a harmonic mean of 23.4."]}, "run_times": {"this_property": ["r²SCAN single point with band energies, 13 runs (20 atoms, 108 k-points): from 24 s (bands at 30 k-points) to 2.2 min (bands at 855 k-points) on 16 vCPUs, summing to 15 min.", "BoltzTraP2, band interpolation and Boltzmann transport, 6 runs (20 atoms): from 3 s (14 bands, 30 irreducible k-points) to 34 s (14 bands, 2,187 irreducible k-points) on 4 vCPUs (Intel Xeon), summing to 60 s.", "Together these used 4.0 vCPU-hours."]}}